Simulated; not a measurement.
{"formula": "NbTe2", "space_group": "R3m", "property": "core-level shift in X-ray photoemission", "of": {"line": "Te 3d", "reference": "NiTe₂, in space group 164"}, "method": {"name": "r²SCAN without spin–orbit coupling, with a core electron lifted to the Fermi level on one atom in a supercell of 48 atoms, and the valence electrons relaxed (ΔSCF). Our own script subtracts the reference crystal's result", "program": "VASP 6.6.1", "known_error": "Our only tests on magnets were ten lines of Fe, Co, Ni, NiO, Co₃Sn₂S₂, CuBi₂O₄ and VN (to which r²SCAN gives moments), of which divalent Cu's lay 1.5 eV below the measured one, and the others from 0.7 below to 0.4 above, while in ionic oxides without moments most lines were about 1 eV too high."}, "notes": ["The spins were started in the crystal's ferromagnetic order. The reference, NiTe₂, is calculated with no moments allowed, so any shift includes what the moments themselves do.", "The sites of Te are numbered as the structure lists them, and a value without a site is the mean over its atoms.", "A positive shift is a higher binding energy than the reference's. The initial-state part is from the level's depth in the ground state, and the screening part is positive where the hole is screened less well than in the reference. Satellites, vibrations and surfaces are left out.", "The level's depth is from the crystal's own cell, and the screening part from two runs of the supercell with the same settings, with the hole and without. There the hole's atom is a species of its own, and the others may have softer PAW files.", "The reference was calculated at its measured structure.", "The remaining notes are on the crystal's structure and ground state.", "r²SCAN+rVV10 can give a metal moments that are too large, or that the real one lacks, and can choose the wrong order."], "caution": "The crystal's structure or ground state is in some doubt; see the notes after the results.", "values": {"binding_energy_from_the_fermi_level_eV": 572.06, "binding_energy_shift_eV": -0.56, "initial_state_part_eV": -1.03, "screening_part_eV": 0.47, "binding_energy_from_the_fermi_level_by_site_eV": {"Te1": 572.06, "Te2": 572.06}, "binding_energy_shift_by_site_eV": {"Te1": -0.56, "Te2": -0.56}, "initial_state_part_by_site_eV": {"Te1": -1.03, "Te2": -1.04}, "screening_part_by_site_eV": {"Te1": 0.48, "Te2": 0.47}, "counted_from": "the Fermi level", "reference_counted_from": "the Fermi level"}, "structure": {"cell": {"a": 3.708, "c": 20.865}, "sites": [["Nb", "3a", 0, 0, 0], ["Te", "3a", 0, 0, 0.2464], ["Te", "3a", 0, 0, 0.4208]], "relaxed_in": "r²SCAN+rVV10", "starting_structure": "a calculated one from the Open Quantum Materials Database"}, "ground_state": {"method": "r²SCAN+rVV10", "program": "our DFT code", "energy_above_hull_meV_per_atom": 0, "magnetic_order": "ferromagnetic", "kind_of_order_is_decided_in_this_method": false}, "notes_on_the_results": {"notes": ["The remaining notes are on the crystal's structure and ground state.", "The magnetic order is undecided, since the lowest states are too close to rank with confidence."]}, "run_times": {"this_property": ["VASP, r²SCAN ground state with its core levels, 2 runs (3 atoms): 87 s (3,757 k-points) and 5.0 min (2,916 k-points, spin-polarised) on 16 vCPUs (AMD EPYC).", "VASP, r²SCAN ΔSCF core-level binding energy from a ground state and a core-hole run, 3 runs: from 10 min (54 atoms, 25 k-points) to 32 min (48 atoms, 3×3×3 k-mesh, spin-polarised) on 16 vCPUs, summing to 60 min.", "Together these used 18 vCPU-hours.", "Its runs, timed or not, include those on its reference."]}}